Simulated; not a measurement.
{"formula": "Sr3Mn2TaO9", "space_group": "P-3m1", "property": "orbital make-up of the electronic states", "method": {"name": "r²SCAN+U (U = 1.7 eV on Mn), with Löwdin's projections of the states", "program": "our DFT code", "known_error": "In our tests on eleven compounds of Cr to Ni, VASP's U, which acts on other orbitals than our DFT code's, gave the d states 1 to 9 points more of the valence edge, in one made the lowest empty state another band's, and moved the d states' centre up by up to 0.4 eV and the anion's p down by up to 0.6 in the five where those were compared, while another choice of orbitals often changes a share by 10 to 60% of itself."}, "notes": ["Our DFT code projects the states on free atoms' orbitals, made orthogonal by Löwdin's method, and our own script averages over energy, so counts and shares are approximate.", "A shell's centre is the mean energy of the middle 80% of its filled states, over all its element's atoms, and its marks are the means around their 10% and 90% points. Its count includes its share of the bonds, so a formally empty shell has one too.", "What a shell has below the lowest energy that is counted, as in the 2s bands of N, O and F, is left out, so its count can be short.", "Energies are from the valence-band top, and states are counted down to −12 eV. A shell may have gaps between its marks, so its centre is a mean and needn't be a level. Weight in a distant band can pull a mark far out, and the centre too.", "The U lowers the filled states of the shell that it acts on and raises the empty ones, so these figures depend on its size.", "The shares of the highest filled and the lowest empty state are means over any states that are degenerate with them. Those within 0.3 eV can differ, since a flatter band nearby can outweigh that state.", "The rest of the states lies in shells that aren't named, such as most elements' outer s, or in no orbital, as between the atoms. Most metals' empty p shells aren't projected on, so their neighbours' counts and shares take in part of that weight.", "The empty d shell of Sr is projected on for the shares, and not for the counts.", "The d shell of Sr is wide enough to take in part of the neighbours' states, so its weight in the filled states can be too high.", "These states are calculated without spin–orbit coupling, which would split Ta 5d.", "The remaining notes are on the crystal's structure and ground state.", "In our tests on oxides, the gap in r²SCAN with a U missed measured ones by 0.5 eV on average, and was about as often too wide as too narrow.", "r²SCAN+U can choose the wrong magnetic order, or give one to a crystal that really has none."], "caution": "The crystal's structure or ground state is in some doubt; see the notes after the results.", "values": {"filled_shells": {"Mn 3d": {"electrons_per_atom": 4.8, "centre_eV": -4.58, "lower_mark_eV": -6.2, "upper_mark_eV": -1.5}, "Ta 5d": {"electrons_per_atom": 2.4, "centre_eV": -5.14, "lower_mark_eV": -6.5, "upper_mark_eV": -3.5}, "O 2p": {"electrons_per_atom": 5.1, "centre_eV": -3.51, "lower_mark_eV": -6.0, "upper_mark_eV": -1.7}}, "shares_within_0.3_eV_of_the_valence_band_top_percent": {"Mn 3d": 49, "O 2p": 43, "Ta 5d": 1, "the rest": 7}, "shares_within_0.3_eV_of_the_conduction_band_bottom_percent": {"Mn 3d": 57, "O 2p": 30, "Ta 5d": 4, "the rest": 9}, "shares_of_the_highest_filled_state_percent": {"O 2p": 47, "Mn 3d": 46, "the rest": 6}, "shares_of_the_lowest_empty_state_percent": {"Mn 3d": 68, "O 2p": 16, "Ta 5d": 6, "Sr 4d": 1, "the rest": 9}}, "structure": {"cell": {"a": 5.527, "c": 6.793}, "sites": [["Sr", "1a", 0, 0, 0], ["Sr", "2d", "1/3", "2/3", 0.3197], ["Mn", "2d", "1/3", "2/3", 0.8409], ["Ta", "1b", 0, 0, 0.5], ["O", "3e", 0.5, 0, 0], ["O", "6i", 0.1676, 0.8324, 0.6683]], "relaxed_in": "r²SCAN+U (U = 1.7 eV on Mn)", "starting_structure": "a calculated one from the Alexandria database"}, "ground_state": {"method": "r²SCAN+U", "program": "our DFT code", "energy_above_hull_meV_per_atom": 0, "magnetic_order": "antiferromagnetic"}, "notes_on_the_results": {"notes": ["The remaining notes are on the crystal's structure and ground state.", "In its magnetic order, a distortion strains the crystal by up to 2.6% and shifts atoms by up to 0.06 Å, which is averaged out in the structure that is given."]}, "run_times": {"this_property": ["Our DFT code, r²SCAN+U single point with density of states, 2 runs (30 atoms, 90 k-points, 480-point k-mesh for the density of states, spin-polarised): 79 to 96 s each on 16 vCPUs (AMD EPYC).", "Of these, the runs added for the analysis of the shells (methods run: r²SCAN+U) used 21 vCPU-minutes.", "Of these, the runs added for the analysis of the band edges (methods run: r²SCAN+U) used 26 vCPU-minutes.", "A calculation may also rest on runs that weren't added for it."]}}